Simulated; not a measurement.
{"material": "amorphous Si₅₆C₃₁H₇O₆ at 2.171 g/cm³", "nominal_atomic_percent": {"C": 31.0, "H": 7.0, "O": 6.0, "Si": 56.0}, "how_its_cells_were_made": "Learned potentials (NEPs) cooled 6 melts of about 105 atoms (starting temperature 3100 to 3600 K) at 6.9 to 110 K/ps, at the stated density. Of several coolings of each, the amorphous one of lowest energy was annealed by the learned potential PET-MAD. The amorphous ones were 5 from the NEP fitted to PBEsol. VASP, in r²SCAN+rVV10 without spin, then relaxed each glass's atoms at 0 K. Springs hindered gas molecules from forming while it was hot, and O from bonding to C or H. The density is an input. So fast a quench leaves far more dangling bonds than a real film has, and the composition may really crystallise or unmix.", "remarks": ["Some of these results are doubtful; see the notes after them."], "cells": 5, "density": {"method": "It's an input.", "g_per_cm3": 2.17}, "pressure": {"method": "The static pressure at that density, in r²SCAN+rVV10 by our DFT code.", "known_error": "It was within 1.5 GPa of VASP's in 19 films. It depends on the quench, and isn't a prediction of a deposited film's stress.", "gpa": -4.6}, "thermal_conductivity": {"method": "Calculated by the harmonic theory of Allen and Feldman, in r²SCAN+rVV10 without spin, by our plane-wave PAW DFT code. That relaxed each cell's atoms again at its volume, to 0.003 eV/Å, and found its force constants by perturbation theory, at 500 eV and the k-point (¼, ¼, ¼). They were interpolated to 4×4×4 wavevectors, with the long-ranged forces of the Born charges. Those forces are left out in cells 1, 3, 4 and 5, where the filled and empty levels at that k-point, which may be a defect's, lie within 0.5 eV, and the levels there are smeared by 0.05 eV. A mode's diffusivity sums its couplings to the others by the heat flux, and we gave that sum's delta function a Gaussian's standard deviation of 1.3 to 1.5 meV, which is four spacings of the lower half of the modes. The modes have Bose–Einstein statistics, and the structure is frozen at every temperature. Anharmonicity, the long free paths of sound waves, any electrons' heat and a film's interfaces are left out.", "known_error": "It failed its check, and can read far too low. For 17 films of silicon nitride, silicon and carbon at room temperature, it gave a median 0.7 of the measured value, and 0.4 to 1.0 for eight in ten. It told them apart no better than one constant does. Hydrogenated silicon came out at a third of the measured value, and a bulk diamond-like carbon at under a tenth. Three carbon films read 0.8 to 1.5 at room temperature, and 0.4 to 0.9 at 100 K.", "numerical_tests": "In tests on ten networks' cells, more k-points moved the value at 300 K by 1% or less, and the Born charges' forces by up to 3%. Twice the atoms raised silicon's by 11%. VASP's force constants, with our own sum, agreed within about 1% in one cell.", "cautions": ["Some of these results are doubtful; see the notes after them."], "at_300_k_w_per_m_k": 0.665, "its_standard_error_over_the_cells": 0.02, "by_cell_at_300_k_w_per_m_k": {"1": 0.635, "2": 0.737, "3": 0.67, "4": 0.623, "5": 0.66}, "thermal_diffusivity_at_300_k_mm2_per_s": 0.397, "by_temperature_w_per_m_k": {"100 K": 0.319, "150 K": 0.465, "200 K": 0.56, "250 K": 0.623, "300 K": 0.665, "400 K": 0.716, "500 K": 0.744, "600 K": 0.761}, "notes_on_the_results": {"cautions": ["In every cell, halving or doubling the Gaussian changes the value at 100 K by 12 to 15%."]}}, "minimum_thermal_conductivity": {"method": "Cahill and Pohl's formula, for comparison, with the speeds of sound from Voigt's averages of VASP's r²SCAN+rVV10 elastic constants. For those a learned potential proposed how the ions follow a strain.", "known_error": "For 17 films, the value at 300 K was a median 0.75 of the measured one, and 0.55 to 1.5 for eight in ten. It told them apart no better than one constant does.", "longitudinal_and_transverse_speeds_km_per_s": [7.6, 4.78], "at_300_k_w_per_m_k": 1.2, "at_high_temperature_w_per_m_k": 1.5}, "thermodynamics": {"method": "Our harmonic sums over the same r²SCAN+rVV10 modes of our DFT code, at constant volume.", "known_error": "They weren't checked against measurements. They leave out anharmonicity, expansion, the glass transition and the configurational entropy.", "heat_capacity_j_per_g_k": {"100 K": 0.23, "150 K": 0.403, "200 K": 0.552, "250 K": 0.675, "300 K": 0.772, "400 K": 0.908, "500 K": 0.992, "600 K": 1.05}, "vibrational_entropy_at_300_k_j_per_k_and_mole_of_atoms": 13.2, "zero_point_energy_mev_per_atom": 96.9}, "vibrations": {"method": "Our sums over the same harmonic r²SCAN+rVV10 modes and Allen–Feldman diffusivities of our DFT code, with the cells pooled. A participation ratio is 1 where all atoms share a mode's energy equally.", "known_error": "They weren't checked against measurements. In four cells of various glasses, VASP's wavenumbers agreed within about 5 cm⁻¹ (root mean square). So small a cell describes the lowest band poorly, and overstates a localised mode's participation ratio.", "columns": ["per cent of the modes", "their mean diffusivity in mm²/s", "per cent of the conductivity at 300 K", "their mean participation ratio at Γ", "per cent of the infrared intensity at Γ, by the Born charges of cell 2"], "by_wavenumber_per_cm": {"0 to 100": [1.9, 1.848, 14.2, 0.16, 0.0], "100 to 200": [11.1, 0.599, 25.1, 0.31, 1.6], "200 to 300": [16.1, 0.484, 27.4, 0.4, 2.0], "300 to 400": [15.3, 0.397, 19.2, 0.4, 3.5], "400 to 500": [11.2, 0.275, 8.5, 0.33, 3.6], "500 to 600": [8.4, 0.11, 2.2, 0.21, 7.1], "600 to 700": [9.0, 0.072, 1.2, 0.15, 17.6], "700 to 800": [10.9, 0.082, 1.3, 0.15, 29.7], "800 to 900": [8.7, 0.076, 0.8, 0.12, 21.9], "900 to 1000": [4.4, 0.036, 0.1, 0.06, 7.8], "1000 to 1100": [0.8, 0.011, 0.0, 0.02, 2.6], "1100 to 1200": [0.1, 0.0, 0.0, 0.01, 0.0], "1200 to 1300": [0.1, 0.003, 0.0, 0.01, 1.2], "1400 to 1500": [0.1, 0.0, 0.0, 0.01, 0.0], "1900 to 2000": [0.1, 0.0, 0.0, 0.01, 0.0], "2000 to 2100": [0.4, 0.002, 0.0, 0.02, 0.4], "2100 to 2200": [1.0, 0.0, 0.0, 0.01, 0.6], "2200 to 2300": [0.6, 0.001, 0.0, 0.01, 0.1], "2900 to 3000": [0.1, 0.0, 0.0, 0.01, 0.1]}}, "notes_on_the_results": {"remarks": ["1 of the 6 melts ended with crystallites or stacked layers, and is left out.", "The cells that count have small voids, as 4% of their volume lies over 2.5 Å from any atom."]}, "run_times": ["r²SCAN+rVV10 relaxation, perturbation theory and Allen–Feldman sums in our DFT code, 4 runs (103 to 107 atoms): 644 to 706 s each on 16 vCPUs (AMD EPYC).", "r²SCAN+rVV10 relaxation, perturbation theory with a field and Allen–Feldman sums in our DFT code (103 atoms): 812 s on 16 vCPUs (AMD EPYC)."]}